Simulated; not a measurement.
{"formula": "KSb", "space_group": "P2_1/c", "property": "electric field gradients and quadrupole couplings", "method": {"name": "r²SCAN+rVV10", "program": "dft", "known_error": "In our tests on 74 crystals, 83 quadrupole couplings of various elements lay typically 10% from the measured ones, and within 25% four times in five, though small ones can be far off."}, "notes": ["The gradients are for atoms at rest. Vzz is the tensor's principal value of largest size. A coupling is the size of eQVzz/h, for the isotope's tabulated quadrupole moment Q (Stone, IAEA, INDC(NDS)-0833, 2021). A site's number counts its element's sites in the structure's order.", "Spin–orbit coupling is left out, which can move the gradients at and beside Sb. In our tests it moved some heavy elements' by next to nothing, and Bi's in Bi₂Se₃ by over half.", "The remaining notes are on the crystal's structure and ground state.", "Without spin–orbit coupling, a narrow gap in r²SCAN+rVV10 of a compound of Sb, Te, Hg or Tl can be too wide as well as too narrow."], "caution": "The crystal's structure or ground state is in some doubt; see the notes after the results.", "values": {"sites": {"K1": {"Vzz_1e21_V_per_m2": 0.97, "asymmetry": 0.43, "isotope": "39K", "quadrupole_coupling_size_MHz": 1.42, "highest_NQR_line_MHz": 0.73}, "K2": {"Vzz_1e21_V_per_m2": 1.84, "asymmetry": 0.32, "isotope": "39K", "quadrupole_coupling_size_MHz": 2.68, "highest_NQR_line_MHz": 1.36}, "Sb1": {"Vzz_1e21_V_per_m2": -42.3, "asymmetry": 0.48, "Vzz_axis": "at 86° to its shortest bond (to Sb)", "isotope": "121Sb", "quadrupole_coupling_size_MHz": 555, "highest_NQR_line_MHz": 160}, "Sb2": {"Vzz_1e21_V_per_m2": -43.1, "asymmetry": 0.52, "Vzz_axis": "at 87° to its shortest bond (to Sb)", "isotope": "121Sb", "quadrupole_coupling_size_MHz": 566, "highest_NQR_line_MHz": 162}}}, "structure": {"cell": {"a": 7.149, "b": 6.932, "c": 13.352, "beta": 115.02}, "sites": [["K", "4e", 0.2205, 0.0992, 0.3313], ["K", "4e", 0.2403, 0.6675, 0.5325], ["Sb", "4e", 0.3175, 0.1677, 0.6217], ["Sb", "4e", 0.3207, 0.5995, 0.2869]], "relaxed_in": "r²SCAN+rVV10", "starting_structure": "a measured one from the Crystallography Open Database"}, "ground_state": {"method": "r²SCAN+rVV10", "program": "dft", "energy_above_hull_meV_per_atom": 0, "magnetic_order": "none"}, "notes_on_the_results": {"notes": ["By Löwdin's projections, Sb1's p orbital along the axis of Vzz holds 1.69 electrons, and the two across it 1.08 each on average; Sb2's p orbital along the axis of Vzz holds 1.71 electrons, and the two across it 1.09 each on average. These counts move charge from anions to cations, so they compare only between sites with like neighbours, and to about 0.03 electron. In our tests such counts followed large changes of a gradient, but not always those of about 10%.", "The remaining notes are on the crystal's structure and ground state.", "Learned potentials relaxed some other structures of this formula and put them higher, and DFT didn't calculate them, so one may still be lower."]}, "run_times": {"this_property": ["r²SCAN+rVV10 single point with electric field gradients (16 atoms, 72 k-points): 13 s on 16 vCPUs (AMD EPYC).", "r²SCAN+rVV10 single point (16 atoms, 72 k-points): 17 s on 16 vCPUs (AMD EPYC).", "Together these used 8.0 vCPU-minutes."]}}